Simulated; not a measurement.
{"material": "VP on Ga₂AsSb(001)", "family": "metallic compounds on III–V and II–VI semiconductors", "design": {"semiconductor": "Ga2AsSb", "face": "(001)", "contact": "VP"}, "name": "VP on Ga₂AsSb(001)", "semiconductor": "Ga2AsSb", "semiconductor_face": "(001)", "contact": "VP", "contact_structure": "relaxed from COD 1539250", "contact_space_group": "P6_3/mmc", "spin": "none, so any magnetic order is left out", "terminating_element": null, "segregated_element": null, "method": "Periodic cells of alternating semiconductor and contact, each with two interfaces and its own orientation of the contact, which takes the strain. The learned potential PET-MAD chose each cell's endings and arrangement. Our DFT code then relaxed all but the semiconductor's middle in r²SCAN (PAW, 480 eV). A barrier joins r²SCAN's Fermi level to the bulk's HSE06 band edges through the electrostatic potential in that middle, with spin–orbit coupling in the valence edge. It and the interface energy are means of the cell's two interfaces. The interface energy is against the bulk semiconductor and the strained contact, whose strain energy is the learned potential's, at the chemical potentials given, which are in the middle of any range that is left free, and against the pure element for any added atoms. That with no reservoir has each cell at the potentials that favour it least, of those that the two crystals allow with the difference between the two mixed elements held as given. A relaxation has settled once its forces are under 0.12 eV/Å and the next step promises under 0.03 eV, or once they are under 0.35 eV/Å and two steps have gained under 0.03 eV.", "check_against_measurements": {"summary": "This method failed its comparison with measurements on such contacts. Against 47 published barriers of cleanly laid contacts on III–V crystals, nearly all pure metals and two on an antimony-covered face, it was 0.30 eV off (root mean square), and 0.19 eV too low on average. The difference between two contacts on one crystal was 0.22 eV off, which is worse than the 0.17 eV of predicting none, though the difference between two semiconductors under one metal did beat that. These compounds, the ordered alloys and interface energies are unchecked. So these values are this method's, and aren't known to be a real contact's.", "properties": {}}, "notes": ["arsenic's chemical potential is against its layers as r²SCAN relaxed them, which lie much further apart than in grey arsenic", "every interface is clean and at 0 K; the search lets the outer 3 to 4 Å of each crystal mix, which for a reactive metal can take up most or all of the contact, as that may be only 11 Å thick", "the search is short and can miss the lowest arrangement, and the barriers have no image lowering or band bending", "the k-mesh is shifted to leave out the zone's centre, so states at a band's very edge aren't sampled; a negative barrier means that the Fermi level lies in the band, and its size is rough", "VASP supplied the band edges' small steps from the k-mesh to the true extrema, and the spin–orbit shift", "the two mixed elements' chemical potentials differ as the energies of formation of GaAs and GaSb do, or as nearly as the contact allows", "Ga₂AsSb is an ordered crystal, which stands for the alloy with equal parts", "a parent compound's calculated gap is 0.2 to 0.4 eV too narrow, so this crystal's is probably narrower than the real alloy's"], "caution": "Some of these results are doubtful; see the notes after them.", "electron_barrier_eV": 0.23, "hole_barrier_eV": 0.18, "hse06_band_gap_eV": 0.41, "interface_energy_J_per_m2": 1.68, "interface_energy_with_no_reservoir_J_per_m2": 2.0, "values_are": "means over the cells", "cells_without_a_result": 0, "barrier_standard_error_eV": 0.13, "barrier_standard_error_is": "from the difference between a cell's two interfaces", "chemical_potentials_against_the_elements_eV": {"Ga": -0.2, "As": -0.63, "Sb": -0.2, "V": -0.89, "P": -0.89}, "cells": [{"contact_face": "(0001)", "contact_strains_percent": [4.3, -2.6], "area_angstrom2": 104.6, "formula": "As25Ga49P64Sb25V60", "electron_barrier_eV": 0.24, "hole_barrier_eV": 0.17, "interface_energy_J_per_m2": 1.9, "rough_electron_barriers_at_the_semiconductors_upper_and_lower_faces_from_the_field_in_its_middle_eV": [0.5, -0.01], "k_mesh": [4, 2, 1], "largest_force_eV_per_angstrom": 0.068, "relaxation_settled": true, "thickest_mixed_layer_angstrom": 0.0, "contact_atoms": 124, "contact_atoms_over_3.6_angstrom_from_the_semiconductors": 89, "structure_from_the_learned_potential": {"lattice_angstrom": [[4.176, 8.351, 0.0], [-8.351, 8.351, 0.0], [3.093, 3.229, 40.414]], "species": ["P", "P", "P", "P", "P", "P", "P", "P", "P", "P", "P", "P", "V", "V", "V", "V", "V", "V", "V", "V", "V", "V", "V", "V", "P", "P", "P", "P", "P", "P", "P", "P", "P", "P", "As", "Ga", "Ga", "Ga", "Ga", "Ga", "Ga", "Ga", "Sb", "Sb", "Sb", "Sb", "Sb", "Sb", "Ga", "Ga", "Ga", "Ga", "Ga", "Ga", "As", "As", "As", "As", "As", "As", "Ga", "Ga", "Ga", "Ga", "Ga", "Ga", "Sb", "Sb", "Sb", "Sb", "Sb", "Sb", "Ga", "Ga", "Ga", "Ga", "Ga", "Ga", "As", "As", "As", "As", "As", "As", "Ga", "Ga", "Ga", "Ga", "Ga", "Ga", "Sb", "Sb", "Sb", "Sb", "Sb", "Sb", "Ga", "Ga", "Ga", "Ga", "Ga", "Ga", "As", "As", "As", "As", "As", "As", "Ga", "Ga", "Ga", "Ga", "Ga", "Ga", "Sb", "Sb", "Sb", "Sb", "Sb", "Sb", "Ga", "Ga", "Ga", "Ga", "Ga", "Ga", "As", "Sb", "As", "As", "As", "As", "As", "P", "P", "P", "P", "P", "P", "V", "V", "V", "V", "V", "V", "V", "V", "V", "V", "V", "V", "P", "P", "P", "P", "P", "P", "P", "P", "P", "P", "P", "P", "V", "V", "V", "V", "V", "V", "V", "V", "V", "V", "V", "V", "P", "P", "P", "P", "P", "P", "P", "P", "P", "P", "P", "P", "V", "V", "V", "V", "V", "V", "V", "V", "V", "V", "V", "V", "P", "P", "P", "P", "P", "P", "P", "P", "P", "P", "P", "P", "V", "V", "V", "V", "V", "V", "V", "V", "V", "V", "V", "V"], "cartesian_positions_angstrom": [[-0.097, 3.864, -16.845], [-3.944, 14.996, -16.834], [-6.703, 9.444, -16.835], [2.664, 9.444, -16.829], [-4.964, 6.679, -16.795], [-5.323, 12.213, -16.804], [1.252, 6.659, -16.797], [-2.18, 12.213, -16.761], [-3.209, 3.868, -16.782], [-3.577, 9.441, -16.767], [-1.814, 6.693, -16.766], [-0.453, 9.444, -16.755], [-6.627, 7.605, -15.326], [1.454, 4.758, -15.326], [-1.654, 4.788, -15.306], [2.835, 7.604, -15.322], [0.04, 2.018, -15.301], [-5.188, 10.384, -15.256], [-4.787, 4.856, -15.236], [-3.832, 13.2, -15.227], [-3.457, 7.626, -15.216], [1.104, 10.365, -15.224], [-2.045, 10.334, -15.192], [-0.279, 7.699, -15.2], [-2.241, 14.095, -13.822], [-3.151, 5.728, -13.805], [-0.45, 11.408, -13.789], [-5.505, 14.098, -13.802], [-8.183, 8.551, -13.794], [-3.704, 11.384, -13.78], [-6.826, 11.35, -13.781], [-1.46, 3.053, -13.764], [1.36, 8.419, -13.619], [-1.912, 8.348, -13.56], [-5.248, 8.468, -13.484], [-0.035, 5.779, -13.354], [-2.064, 10.395, -12.247], [2.031, 10.157, -11.907], [-2.318, 6.688, -11.825], [2.205, 6.834, -11.836], [-6.236, 10.251, -11.793], [-6.182, 6.639, -11.717], [-0.021, 6.137, -10.469], [-0.085, 10.425, -10.374], [-4.066, 10.454, -10.325], [-0.031, 1.932, -10.253], [-4.14, 14.768, -10.198], [-4.198, 6.341, -10.074], [-0.02, 8.327, -8.781], [-0.004, 4.069, -8.736], [-4.158, 12.547, -8.734], [0.009, 12.463, -8.67], [-4.189, 8.47, -8.586], [0.018, 0.023, -8.51], [-2.089, 12.53, -7.305], [-6.248, 8.394, -7.198], [-6.261, 12.544, -7.348], [2.038, 8.332, -7.297], [-2.072, 4.161, -7.315], [-2.063, 8.348, -7.301], [-2.08, 10.441, -5.91], [-6.257, 6.259, -5.895], [-6.264, 10.496, -5.89], [2.079, 6.256, -5.915], [2.08, 10.429, -5.912], [-2.086, 6.258, -5.915], [0.0, 10.439, -4.326], [-4.176, 6.264, -4.326], [-4.176, 10.439, -4.326], [-4.176, 14.615, -4.326], [0.0, 2.088, -4.326], [0.0, 6.264, -4.326], [-4.176, 4.176, -2.748], [-4.176, 8.351, -2.748], [-4.176, 12.527, -2.748], [0.0, 0.0, -2.748], [0.0, 4.176, -2.748], [0.0, 8.351, -2.748], [-2.088, 12.527, -1.374], [-6.264, 8.351, -1.374], [-6.264, 12.527, -1.374], [2.088, 8.351, -1.374], [-2.088, 4.176, -1.374], [-2.088, 8.351, -1.374], [-2.088, 10.439, 0.0], [-6.264, 6.264, 0.0], [-6.264, 10.439, 0.0], [2.088, 6.264, 0.0], [2.088, 10.439, 0.0], [-2.088, 6.264, 0.0], [0.0, 10.439, 1.579], [-4.176, 6.264, 1.579], [-4.176, 10.439, 1.579], [-4.176, 14.615, 1.579], [0.0, 2.088, 1.579], [0.0, 6.264, 1.579], [-4.176, 4.176, 3.158], [-4.176, 8.351, 3.158], [-4.176, 12.527, 3.158], [0.0, 0.0, 3.158], [0.0, 4.176, 3.158], [0.0, 8.351, 3.158], [-2.088, 12.527, 4.531], [-6.264, 8.351, 4.531], [-6.264, 12.527, 4.531], [2.088, 8.351, 4.531], [-2.088, 4.176, 4.531], [-2.088, 8.351, 4.531], [-2.08, 10.397, 5.922], [-6.27, 6.306, 5.903], [-6.416, 10.482, 5.899], [2.18, 6.276, 5.948], [2.05, 10.437, 5.97], [-1.984, 6.21, 5.873], [-4.105, 6.099, 7.37], [-4.28, 10.82, 7.411], [-0.056, 2.014, 7.619], [0.079, 6.254, 7.506], [-0.074, 10.284, 7.59], [-4.064, 14.77, 7.62], [-0.843, 12.466, 8.818], [-3.286, 12.696, 9.006], [-7.676, 8.389, 9.421], [0.049, 4.187, 9.116], [-0.782, 8.153, 9.137], [-3.196, 7.679, 9.214], [-5.121, 9.158, 9.247], [1.357, 9.857, 10.928], [-1.473, 4.303, 11.17], [1.557, 4.281, 11.17], [3.011, 7.175, 11.212], [-1.84, 9.862, 11.232], [-0.429, 12.665, 11.233], [-3.66, 12.679, 11.332], [0.215, 1.404, 11.421], [-0.16, 7.265, 11.366], [-6.444, 7.126, 11.391], [-5.0, 9.88, 11.43], [-3.3, 7.118, 11.468], [-5.238, 13.624, 12.819], [-6.61, 10.782, 12.857], [-3.482, 10.852, 12.853], [0.005, 5.345, 12.861], [-1.301, 2.465, 12.9], [-3.081, 5.279, 12.872], [-2.115, 13.635, 12.842], [-0.354, 10.844, 12.91], [1.404, 7.997, 12.937], [-4.905, 8.04, 12.926], [-3.807, 16.368, 13.001], [-1.74, 8.034, 12.952], [-2.958, 3.41, 14.394], [-5.078, 11.781, 14.388], [0.165, 3.446, 14.403], [-1.926, 11.776, 14.397], [1.55, 6.198, 14.415], [-0.176, 9.011, 14.427], [2.926, 8.995, 14.45], [-1.576, 6.2, 14.429], [-3.696, 14.512, 14.433], [-4.722, 6.174, 14.421], [-3.338, 9.008, 14.438], [-6.463, 8.997, 14.466], [-6.598, 10.854, 15.956], [-3.828, 16.379, 15.972], [-4.861, 8.037, 15.957], [-5.225, 13.59, 15.96], [-2.085, 13.592, 15.953], [-3.121, 5.248, 15.946], [-3.479, 10.851, 15.945], [-0.335, 10.847, 15.951], [-1.376, 2.497, 15.955], [-1.733, 8.054, 15.954], [1.393, 8.043, 15.969], [0.014, 5.261, 15.958], [1.595, 4.321, 17.502], [0.212, 1.537, 17.483], [-5.004, 9.89, 17.486], [2.985, 7.095, 17.495], [-6.399, 7.094, 17.486], [-3.263, 7.1, 17.479], [-3.62, 12.667, 17.499], [-0.482, 12.67, 17.486], [-1.528, 4.324, 17.486], [-1.876, 9.895, 17.48], [1.256, 9.894, 17.482], [-0.144, 7.106, 17.489], [-6.607, 10.826, 19.02], [-3.821, 16.395, 19.014], [-4.856, 8.041, 19.014], [-5.217, 13.61, 19.029], [-2.072, 13.607, 19.021], [-3.12, 5.263, 19.015], [-3.467, 10.823, 19.025], [-0.337, 10.83, 19.018], [-1.389, 2.485, 19.014], [-1.732, 8.049, 19.019], [1.39, 8.054, 19.02], [-0.004, 5.27, 19.023], [-5.071, 11.762, 20.552], [-6.454, 8.98, 20.544], [-3.322, 8.978, 20.556], [-3.668, 14.554, 20.548], [-4.705, 6.2, 20.549], [-1.597, 6.211, 20.559], [-1.926, 11.767, 20.555], [-2.98, 3.428, 20.551], [0.144, 3.426, 20.547], [-0.2, 8.994, 20.56], [2.933, 8.997, 20.547], [1.531, 6.212, 20.554], [-6.63, 10.823, 22.074], [-3.824, 16.406, 22.07], [-4.857, 8.027, 22.092], [-5.219, 13.61, 22.066], [-2.056, 13.609, 22.083], [-3.123, 5.258, 22.107], [-3.468, 10.819, 22.079], [-0.327, 10.84, 22.101], [-1.391, 2.493, 22.086], [-1.729, 8.044, 22.112], [1.398, 8.066, 22.089], [-0.016, 5.263, 22.091]]}, "structure_relaxed_in_r2scan": {"lattice_angstrom": [[4.176, 8.351, 0.0], [-8.351, 8.351, 0.0], [3.069, 3.226, 40.448]], "species": ["P", "P", "P", "P", "P", "P", "P", "P", "P", "P", "P", "P", "V", "V", "V", "V", "V", "V", "V", "V", "V", "V", "V", "V", "P", "P", "P", "P", "P", "P", "P", "P", "P", "P", "As", "Ga", "Ga", "Ga", "Ga", "Ga", "Ga", "Ga", "Sb", "Sb", "Sb", "Sb", "Sb", "Sb", "Ga", "Ga", "Ga", "Ga", "Ga", "Ga", "As", "As", "As", "As", "As", "As", "Ga", "Ga", "Ga", "Ga", "Ga", "Ga", "Sb", "Sb", "Sb", "Sb", "Sb", "Sb", "Ga", "Ga", "Ga", "Ga", "Ga", "Ga", "As", "As", "As", "As", "As", "As", "Ga", "Ga", "Ga", "Ga", "Ga", "Ga", "Sb", "Sb", "Sb", "Sb", "Sb", "Sb", "Ga", "Ga", "Ga", "Ga", "Ga", "Ga", "As", "As", "As", "As", "As", "As", "Ga", "Ga", "Ga", "Ga", "Ga", "Ga", "Sb", "Sb", "Sb", "Sb", "Sb", "Sb", "Ga", "Ga", "Ga", "Ga", "Ga", "Ga", "As", "Sb", "As", "As", "As", "As", "As", "P", "P", "P", "P", "P", "P", "V", "V", "V", "V", "V", "V", "V", "V", "V", "V", "V", "V", "P", "P", "P", "P", "P", "P", "P", "P", "P", "P", "P", "P", "V", "V", "V", "V", "V", "V", "V", "V", "V", "V", "V", "V", "P", "P", "P", "P", "P", "P", "P", "P", "P", "P", "P", "P", "V", "V", "V", "V", "V", "V", "V", "V", "V", "V", "V", "V", "P", "P", "P", "P", "P", "P", "P", "P", "P", "P", "P", "P", "V", "V", "V", "V", "V", "V", "V", "V", "V", "V", "V", "V"], "cartesian_positions_angstrom": [[-0.07, 3.863, -16.82], [-3.922, 15.007, -16.826], [-6.683, 9.443, -16.829], [2.688, 9.45, -16.813], [-4.957, 6.683, -16.799], [-5.281, 12.196, -16.801], [1.289, 6.667, -16.781], [-2.165, 12.206, -16.774], [-3.215, 3.841, -16.78], [-3.561, 9.445, -16.758], [-1.795, 6.691, -16.747], [-0.423, 9.447, -16.718], [-6.612, 7.603, -15.296], [1.554, 4.752, -15.322], [-1.713, 4.775, -15.319], [2.86, 7.611, -15.275], [0.063, 2.014, -15.266], [-5.167, 10.386, -15.207], [-4.792, 4.851, -15.221], [-3.77, 13.184, -15.22], [-3.427, 7.618, -15.203], [1.125, 10.371, -15.151], [-2.027, 10.348, -15.152], [-0.263, 7.714, -15.147], [-2.226, 14.1, -13.802], [-3.169, 5.747, -13.795], [-0.438, 11.448, -13.734], [-5.426, 14.108, -13.801], [-8.136, 8.558, -13.736], [-3.692, 11.411, -13.726], [-6.809, 11.351, -13.765], [-1.396, 3.09, -13.728], [1.394, 8.394, -13.556], [-1.919, 8.352, -13.527], [-5.236, 8.475, -13.442], [-0.079, 5.558, -13.452], [-2.085, 10.426, -12.215], [2.022, 10.2, -11.915], [-2.32, 6.689, -11.806], [2.225, 6.766, -11.818], [-6.301, 10.268, -11.762], [-6.169, 6.583, -11.681], [-0.026, 6.142, -10.483], [-0.086, 10.433, -10.377], [-4.107, 10.436, -10.323], [-0.076, 1.926, -10.218], [-4.128, 14.762, -10.163], [-4.185, 6.345, -10.043], [-0.022, 8.341, -8.767], [-0.026, 4.09, -8.748], [-4.167, 12.52, -8.726], [0.004, 12.459, -8.658], [-4.211, 8.477, -8.559], [0.01, 0.02, -8.476], [-2.094, 12.528, -7.305], [-6.258, 8.394, -7.174], [-6.276, 12.54, -7.355], [2.03, 8.322, -7.277], [-2.079, 4.162, -7.306], [-2.07, 8.349, -7.296], [-2.078, 10.439, -5.91], [-6.258, 6.254, -5.889], [-6.266, 10.501, -5.886], [2.078, 6.243, -5.911], [2.078, 10.427, -5.91], [-2.089, 6.26, -5.914], [0.0, 10.439, -4.326], [-4.176, 6.264, -4.326], [-4.176, 10.439, -4.326], [-4.176, 14.615, -4.326], [0.0, 2.088, -4.326], [0.0, 6.264, -4.326], [-4.176, 4.176, -2.748], [-4.176, 8.351, -2.748], [-4.176, 12.527, -2.748], [0.0, 0.0, -2.748], [0.0, 4.176, -2.748], [0.0, 8.351, -2.748], [-2.088, 12.527, -1.374], [-6.264, 8.351, -1.374], [-6.264, 12.527, -1.374], [2.088, 8.351, -1.374], [-2.088, 4.176, -1.374], [-2.088, 8.351, -1.374], [-2.088, 10.439, 0.0], [-6.264, 6.264, 0.0], [-6.264, 10.439, 0.0], [2.088, 6.264, 0.0], [2.088, 10.439, 0.0], [-2.088, 6.264, 0.0], [0.0, 10.439, 1.579], [-4.176, 6.264, 1.579], [-4.176, 10.439, 1.579], [-4.176, 14.615, 1.579], [0.0, 2.088, 1.579], [0.0, 6.264, 1.579], [-4.176, 4.176, 3.158], [-4.176, 8.351, 3.158], [-4.176, 12.527, 3.158], [0.0, 0.0, 3.158], [0.0, 4.176, 3.158], [0.0, 8.351, 3.158], [-2.088, 12.527, 4.531], [-6.264, 8.351, 4.531], [-6.264, 12.527, 4.531], [2.088, 8.351, 4.531], [-2.088, 4.176, 4.531], [-2.088, 8.351, 4.531], [-2.093, 10.399, 5.919], [-6.264, 6.308, 5.91], [-6.394, 10.488, 5.88], [2.201, 6.285, 5.952], [2.04, 10.433, 5.949], [-1.979, 6.207, 5.863], [-4.092, 6.072, 7.353], [-4.277, 10.856, 7.393], [-0.051, 2.055, 7.569], [0.088, 6.25, 7.484], [-0.07, 10.292, 7.559], [-4.056, 14.799, 7.639], [-0.837, 12.452, 8.807], [-3.274, 12.716, 8.995], [-7.577, 8.494, 9.294], [0.05, 4.198, 9.093], [-0.767, 8.169, 9.061], [-3.179, 7.685, 9.17], [-5.091, 9.168, 9.197], [1.383, 9.795, 10.867], [-1.477, 4.312, 11.133], [1.558, 4.254, 11.145], [3.016, 7.178, 11.205], [-1.849, 9.871, 11.228], [-0.441, 12.673, 11.223], [-3.664, 12.672, 11.32], [0.236, 1.355, 11.374], [-0.174, 7.273, 11.332], [-6.476, 7.12, 11.365], [-5.016, 9.852, 11.408], [-3.292, 7.129, 11.438], [-5.263, 13.61, 12.824], [-6.628, 10.764, 12.843], [-3.52, 10.867, 12.84], [-0.002, 5.332, 12.858], [-1.287, 2.449, 12.871], [-3.098, 5.292, 12.866], [-2.139, 13.641, 12.834], [-0.345, 10.838, 12.889], [1.379, 7.975, 12.944], [-4.906, 8.027, 12.894], [-3.832, 16.35, 13.001], [-1.731, 8.022, 12.934], [-2.96, 3.404, 14.395], [-5.09, 11.771, 14.396], [0.157, 3.435, 14.39], [-1.93, 11.774, 14.394], [1.537, 6.184, 14.413], [-0.183, 9.004, 14.44], [2.913, 8.99, 14.449], [-1.581, 6.194, 14.423], [-3.706, 14.501, 14.441], [-4.724, 6.172, 14.427], [-3.346, 9.0, 14.442], [-6.47, 8.982, 14.463], [-6.613, 10.835, 15.96], [-3.844, 16.381, 15.992], [-4.862, 8.028, 15.966], [-5.23, 13.581, 15.969], [-2.086, 13.582, 15.962], [-3.126, 5.239, 15.96], [-3.48, 10.832, 15.947], [-0.334, 10.837, 15.964], [-1.383, 2.478, 15.965], [-1.729, 8.06, 15.974], [1.384, 8.044, 15.988], [0.005, 5.247, 15.972], [1.59, 4.311, 17.515], [0.206, 1.535, 17.503], [-5.009, 9.885, 17.502], [2.982, 7.086, 17.515], [-6.404, 7.087, 17.509], [-3.268, 7.095, 17.501], [-3.623, 12.66, 17.511], [-0.485, 12.664, 17.502], [-1.532, 4.314, 17.503], [-1.88, 9.896, 17.498], [1.253, 9.892, 17.501], [-0.146, 7.098, 17.509], [-6.61, 10.818, 19.044], [-3.823, 16.384, 19.049], [-4.866, 8.035, 19.043], [-5.221, 13.604, 19.05], [-2.078, 13.606, 19.047], [-3.124, 5.256, 19.047], [-3.474, 10.82, 19.044], [-0.337, 10.83, 19.051], [-1.39, 2.478, 19.052], [-1.736, 8.043, 19.052], [1.386, 8.045, 19.054], [-0.009, 5.261, 19.054], [-5.077, 11.759, 20.576], [-6.459, 8.976, 20.581], [-3.327, 8.975, 20.585], [-3.673, 14.543, 20.579], [-4.71, 6.19, 20.577], [-1.602, 6.198, 20.582], [-1.931, 11.761, 20.581], [-2.98, 3.42, 20.587], [0.137, 3.418, 20.579], [-0.202, 8.989, 20.597], [2.927, 8.993, 20.594], [1.525, 6.199, 20.587], [-6.639, 10.828, 22.111], [-3.835, 16.406, 22.116], [-4.853, 8.023, 22.128], [-5.219, 13.605, 22.11], [-2.061, 13.59, 22.126], [-3.122, 5.252, 22.157], [-3.472, 10.822, 22.109], [-0.324, 10.838, 22.144], [-1.388, 2.484, 22.147], [-1.739, 8.04, 22.148], [1.398, 8.05, 22.13], [-0.008, 5.239, 22.137]]}}, {"contact_face": "(10-10)", "contact_strains_percent": [6.6, 4.9], "area_angstrom2": 87.2, "formula": "As19Ga37P36Sb20V40", "electron_barrier_eV": 0.22, "hole_barrier_eV": 0.19, "interface_energy_J_per_m2": 1.46, "k_mesh": [4, 4, 1], "largest_force_eV_per_angstrom": 0.055, "relaxation_settled": true, "thickest_mixed_layer_angstrom": 0.0, "contact_atoms": 76, "contact_atoms_over_3.6_angstrom_from_the_semiconductors": 48, "structure_from_the_learned_potential": {"lattice_angstrom": [[4.176, 8.351, 0.0], [-8.351, 4.176, 0.0], [2.922, -4.258, 34.943]], "species": ["P", "P", "P", "P", "P", "P", "P", "P", "V", "V", "V", "V", "V", "V", "V", "V", "P", "P", "P", "P", "Sb", "Sb", "Sb", "Sb", "Sb", "Ga", "Ga", "Ga", "Ga", "Ga", "As", "As", "As", "As", "As", "Ga", "Ga", "Ga", "Ga", "Ga", "Sb", "Sb", "Sb", "Sb", "Sb", "Ga", "Ga", "Ga", "Ga", "Ga", "As", "As", "As", "As", "As", "Ga", "Ga", "Ga", "Ga", "Ga", "Sb", "Sb", "Sb", "Sb", "Sb", "Ga", "Ga", "Ga", "Ga", "Ga", "As", "As", "As", "As", "As", "Ga", "Ga", "Ga", "Ga", "Ga", "Sb", "Sb", "Sb", "Sb", "Sb", "Ga", "Ga", "Ga", "Ga", "Ga", "As", "Ga", "As", "Ga", "As", "As", "V", "V", "V", "V", "V", "V", "V", "V", "P", "P", "P", "P", "P", "P", "P", "P", "V", "V", "V", "V", "V", "V", "V", "V", "P", "P", "P", "P", "P", "P", "P", "P", "V", "V", "V", "V", "V", "V", "V", "V", "P", "P", "P", "P", "P", "P", "P", "P", "V", "V", "V", "V", "V", "V", "V", "V"], "cartesian_positions_angstrom": [[1.803, 6.586, -14.765], [-1.32, 5.502, -14.727], [-4.466, 4.486, -14.714], [-3.422, 11.83, -14.701], [-1.888, 1.871, -13.642], [1.321, 2.935, -13.62], [-0.846, 9.179, -13.573], [-3.88, 8.148, -13.571], [2.373, 5.109, -13.113], [1.262, 8.049, -13.077], [-0.813, 3.995, -13.039], [-1.747, 6.954, -13.006], [-4.923, 5.972, -12.994], [0.277, 0.812, -12.966], [-2.958, 10.374, -12.965], [-4.041, 2.997, -12.954], [0.335, 5.988, -12.157], [-2.881, 4.998, -12.129], [3.304, 7.118, -12.128], [-6.056, 4.024, -12.087], [-0.543, 2.091, -10.412], [-3.465, 2.091, -10.359], [-4.427, 6.074, -10.289], [-3.654, 10.426, -10.217], [-0.759, 6.413, -9.992], [-0.128, 4.146, -8.707], [0.051, 0.07, -8.702], [-4.18, 8.288, -8.74], [0.11, 8.464, -8.662], [-4.123, 4.033, -8.632], [-6.235, 4.186, -7.296], [2.049, 4.166, -7.39], [2.15, 8.316, -7.274], [-2.102, 4.177, -7.198], [-2.072, 8.406, -7.321], [-2.103, 10.459, -5.902], [-6.258, 6.286, -5.931], [2.087, 6.227, -5.925], [-2.083, 2.061, -5.887], [-2.083, 6.314, -5.9], [-4.176, 2.088, -4.326], [-4.176, 6.264, -4.326], [-4.176, 10.439, -4.326], [0.0, 2.088, -4.326], [0.0, 6.264, -4.326], [-4.176, 4.176, -2.748], [-4.176, 8.351, -2.748], [0.0, 0.0, -2.748], [0.0, 4.176, -2.748], [0.0, 8.351, -2.748], [-6.264, 4.176, -1.374], [2.088, 4.176, -1.374], [2.088, 8.351, -1.374], [-2.088, 4.176, -1.374], [-2.088, 8.351, -1.374], [-2.088, 10.439, 0.0], [-6.264, 6.264, 0.0], [2.088, 6.264, 0.0], [-2.088, 2.088, 0.0], [-2.088, 6.264, 0.0], [-4.176, 2.088, 1.579], [-4.176, 6.264, 1.579], [-4.176, 10.439, 1.579], [0.0, 2.088, 1.579], [0.0, 6.264, 1.579], [-4.176, 4.176, 3.158], [-4.176, 8.351, 3.158], [0.0, 0.0, 3.158], [0.0, 4.176, 3.158], [0.0, 8.351, 3.158], [-6.264, 4.176, 4.531], [2.088, 4.176, 4.531], [2.088, 8.351, 4.531], [-2.088, 4.176, 4.531], [-2.088, 8.351, 4.531], [-2.058, 10.426, 5.924], [-6.29, 6.261, 5.822], [2.1, 6.29, 5.913], [-2.133, 2.102, 5.998], [-2.107, 6.236, 5.911], [-4.127, 10.478, 7.494], [-4.28, 6.262, 7.487], [-0.015, 6.346, 7.484], [0.076, 1.936, 7.482], [-4.243, 2.209, 7.669], [0.358, 4.14, 8.831], [-4.266, 8.374, 9.099], [-0.052, 8.373, 9.282], [-4.96, 4.458, 9.289], [-7.708, 4.075, 9.265], [2.374, 8.575, 9.943], [-2.194, 6.932, 10.155], [2.062, 4.868, 10.623], [-3.996, 2.642, 10.773], [-1.08, 3.815, 10.755], [-3.01, 10.12, 10.809], [-6.224, 3.914, 11.637], [3.222, 7.062, 11.764], [-3.082, 4.974, 11.756], [-4.135, 8.116, 11.763], [-1.042, 8.981, 11.827], [-0.063, 5.925, 11.913], [1.039, 2.904, 11.914], [-1.921, 1.708, 11.933], [-5.19, 5.996, 12.374], [1.067, 7.998, 12.492], [0.135, 0.745, 12.487], [-2.102, 6.998, 12.6], [-1.516, 10.69, 13.385], [-4.674, 9.635, 13.457], [-2.603, 3.386, 13.443], [0.537, 4.423, 13.542], [-4.669, 4.421, 14.255], [-5.715, 7.527, 14.287], [0.562, 9.605, 14.297], [-3.594, 11.715, 14.307], [-2.58, 8.594, 14.332], [1.596, 6.498, 14.33], [-0.484, 2.304, 14.33], [-1.552, 5.444, 14.348], [-0.496, 7.543, 15.124], [-3.642, 6.499, 15.103], [2.649, 8.575, 15.102], [-6.744, 5.445, 15.094], [-3.101, 10.156, 16.059], [2.117, 4.919, 16.058], [-4.147, 2.848, 16.025], [-1.019, 3.877, 16.075], [-3.106, 4.93, 16.876], [-6.228, 3.885, 16.867], [0.028, 5.971, 16.894], [3.158, 7.014, 16.882], [-4.146, 8.061, 16.877], [1.072, 2.831, 16.876], [-1.012, 9.109, 16.872], [-2.062, 1.789, 16.87], [-2.062, 7.017, 17.7], [-5.192, 5.97, 17.694], [1.071, 8.059, 17.705], [0.028, 0.748, 17.7], [-4.686, 9.625, 18.648], [0.549, 4.402, 18.654], [-1.539, 10.671, 18.639], [-2.566, 3.36, 18.641], [-4.647, 4.38, 19.439], [-3.624, 11.687, 19.453], [-1.526, 5.433, 19.47], [1.588, 6.471, 19.468], [-5.728, 7.551, 19.469], [-0.489, 2.332, 19.463], [-2.598, 8.607, 19.446], [0.544, 9.657, 19.443]]}, "structure_relaxed_in_r2scan": {"lattice_angstrom": [[4.176, 8.351, 0.0], [-8.351, 4.176, 0.0], [2.965, -4.295, 34.886]], "species": ["P", "P", "P", "P", "P", "P", "P", "P", "V", "V", "V", "V", "V", "V", "V", "V", "P", "P", "P", "P", "Sb", "Sb", "Sb", "Sb", "Sb", "Ga", "Ga", "Ga", "Ga", "Ga", "As", "As", "As", "As", "As", "Ga", "Ga", "Ga", "Ga", "Ga", "Sb", "Sb", "Sb", "Sb", "Sb", "Ga", "Ga", "Ga", "Ga", "Ga", "As", "As", "As", "As", "As", "Ga", "Ga", "Ga", "Ga", "Ga", "Sb", "Sb", "Sb", "Sb", "Sb", "Ga", "Ga", "Ga", "Ga", "Ga", "As", "As", "As", "As", "As", "Ga", "Ga", "Ga", "Ga", "Ga", "Sb", "Sb", "Sb", "Sb", "Sb", "Ga", "Ga", "Ga", "Ga", "Ga", "As", "Ga", "As", "Ga", "As", "As", "V", "V", "V", "V", "V", "V", "V", "V", "P", "P", "P", "P", "P", "P", "P", "P", "V", "V", "V", "V", "V", "V", "V", "V", "P", "P", "P", "P", "P", "P", "P", "P", "V", "V", "V", "V", "V", "V", "V", "V", "P", "P", "P", "P", "P", "P", "P", "P", "V", "V", "V", "V", "V", "V", "V", "V"], "cartesian_positions_angstrom": [[1.777, 6.614, -14.735], [-1.36, 5.552, -14.722], [-4.501, 4.526, -14.716], [-3.451, 11.829, -14.692], [-1.91, 1.922, -13.629], [1.254, 2.948, -13.602], [-0.864, 9.227, -13.578], [-3.927, 8.175, -13.595], [2.318, 5.092, -13.113], [1.23, 8.13, -13.07], [-0.842, 4.026, -13.04], [-1.807, 7.036, -13.049], [-4.988, 6.028, -13.051], [0.228, 0.85, -12.95], [-2.963, 10.363, -12.998], [-4.05, 3.002, -12.942], [0.265, 6.073, -12.194], [-2.945, 5.057, -12.149], [3.296, 7.091, -12.152], [-6.084, 4.053, -12.163], [-0.533, 2.062, -10.38], [-3.448, 2.057, -10.353], [-4.424, 6.061, -10.292], [-3.708, 10.431, -10.21], [-0.702, 6.383, -9.951], [-0.111, 4.122, -8.685], [0.064, 0.05, -8.676], [-4.155, 8.268, -8.739], [0.167, 8.431, -8.649], [-4.117, 4.024, -8.637], [-6.222, 4.173, -7.278], [2.063, 4.138, -7.378], [2.184, 8.309, -7.24], [-2.101, 4.166, -7.192], [-2.043, 8.408, -7.316], [-2.104, 10.447, -5.897], [-6.254, 6.273, -5.922], [2.089, 6.2, -5.919], [-2.083, 2.058, -5.878], [-2.08, 6.317, -5.906], [-4.176, 2.088, -4.326], [-4.176, 6.264, -4.326], [-4.176, 10.439, -4.326], [0.0, 2.088, -4.326], [0.0, 6.264, -4.326], [-4.176, 4.176, -2.748], [-4.176, 8.351, -2.748], [0.0, 0.0, -2.748], [0.0, 4.176, -2.748], [0.0, 8.351, -2.748], [-6.264, 4.176, -1.374], [2.088, 4.176, -1.374], [2.088, 8.351, -1.374], [-2.088, 4.176, -1.374], [-2.088, 8.351, -1.374], [-2.088, 10.439, 0.0], [-6.264, 6.264, 0.0], [2.088, 6.264, 0.0], [-2.088, 2.088, 0.0], [-2.088, 6.264, 0.0], [-4.176, 2.088, 1.579], [-4.176, 6.264, 1.579], [-4.176, 10.439, 1.579], [0.0, 2.088, 1.579], [0.0, 6.264, 1.579], [-4.176, 4.176, 3.158], [-4.176, 8.351, 3.158], [0.0, 0.0, 3.158], [0.0, 4.176, 3.158], [0.0, 8.351, 3.158], [-6.264, 4.176, 4.531], [2.088, 4.176, 4.531], [2.088, 8.351, 4.531], [-2.088, 4.176, 4.531], [-2.088, 8.351, 4.531], [-2.066, 10.421, 5.916], [-6.258, 6.26, 5.837], [2.096, 6.29, 5.89], [-2.133, 2.105, 5.994], [-2.125, 6.235, 5.916], [-4.154, 10.515, 7.47], [-4.266, 6.244, 7.533], [-0.014, 6.36, 7.449], [0.083, 1.974, 7.47], [-4.253, 2.199, 7.65], [0.333, 4.178, 8.83], [-4.287, 8.421, 9.053], [-0.07, 8.364, 9.237], [-5.002, 4.371, 9.274], [-7.782, 4.117, 9.251], [2.313, 8.597, 9.97], [-2.167, 6.973, 10.218], [2.102, 4.804, 10.622], [-4.024, 2.701, 10.975], [-1.039, 3.849, 10.808], [-2.964, 10.066, 10.785], [-6.25, 3.906, 11.64], [3.241, 7.069, 11.759], [-3.033, 5.005, 11.816], [-4.087, 8.098, 11.778], [-1.005, 8.958, 11.865], [-0.041, 5.936, 11.959], [1.051, 2.886, 11.937], [-1.918, 1.735, 11.935], [-5.184, 5.986, 12.391], [1.1, 7.979, 12.528], [0.122, 0.749, 12.49], [-2.069, 6.999, 12.645], [-1.516, 10.687, 13.388], [-4.664, 9.614, 13.465], [-2.58, 3.385, 13.486], [0.561, 4.404, 13.559], [-4.667, 4.418, 14.273], [-5.696, 7.52, 14.31], [0.566, 9.618, 14.302], [-3.605, 11.712, 14.309], [-2.573, 8.597, 14.332], [1.612, 6.487, 14.333], [-0.47, 2.306, 14.34], [-1.523, 5.443, 14.366], [-0.479, 7.546, 15.125], [-3.631, 6.497, 15.11], [2.66, 8.571, 15.1], [-6.733, 5.431, 15.094], [-3.093, 10.155, 16.049], [2.132, 4.911, 16.054], [-4.14, 2.846, 16.025], [-1.008, 3.871, 16.079], [-3.099, 4.926, 16.867], [-6.218, 3.884, 16.853], [0.036, 5.967, 16.874], [3.17, 7.006, 16.862], [-4.138, 8.054, 16.867], [1.087, 2.827, 16.87], [-1.005, 9.11, 16.859], [-2.054, 1.787, 16.854], [-2.049, 7.019, 17.671], [-5.182, 5.966, 17.667], [1.079, 8.055, 17.672], [0.038, 0.746, 17.664], [-4.667, 9.631, 18.62], [0.566, 4.403, 18.624], [-1.527, 10.663, 18.615], [-2.57, 3.348, 18.614], [-4.651, 4.385, 19.404], [-3.615, 11.688, 19.412], [-1.517, 5.428, 19.397], [1.606, 6.469, 19.393], [-5.712, 7.548, 19.418], [-0.484, 2.331, 19.386], [-2.574, 8.601, 19.421], [0.543, 9.64, 19.384]]}}], "notes_on_the_results": {"notes": ["at electron barriers under 0.19 eV the Fermi level is inside r²SCAN's own conduction band, whose electrons may hold the barrier up", "at hole barriers under −0.03 eV the Fermi level is inside r²SCAN's own valence band, whose holes may hold the barrier up", "the search could add or remove atoms at the chemical potentials given, as if from a reservoir, and the interface energy includes what that gained; had the two crystals been their only source, with pure elements left over or the alloy's proportions shifted, the same cells would give 2.00 J/m², or less if those elements reacted in turn", "along (001) this ordered alloy is a stack of pure planes, and the search tried only three of each face's four endings, so which parent compound's layer meets the contact, and a surplus of up to a plane, may come from that limit or from only a slight preference"]}, "run_times": ["structure search with the learned potential PET-MAD, 3 runs (144 to 223 atoms): 568 to 1,332 s each on 16 vCPUs (AMD EPYC, Intel Xeon).", "r²SCAN relaxation in our DFT code (223 atoms): 335 s on 60 vCPUs (Intel Xeon).", "r²SCAN single point in our DFT code (223 atoms): 674 s on 60 vCPUs (Intel Xeon).", "r²SCAN relaxation in our DFT code (152 atoms): 202 s on 16 vCPUs (AMD EPYC).", "r²SCAN single point in our DFT code (152 atoms): 175 s on 60 vCPUs (AMD EPYC)."]}